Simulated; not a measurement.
{"formula": "CeZnSn", "space_group": "P6_3/mmc", "property": "altermagnetism and spin splitting", "method": {"name": "r²SCAN", "program": "dft", "known_error": "Its classing of a given order agreed with a second analysis for all 137 antiferromagnets in our tests, so it is as sure as the calculated order and structure."}, "notes": ["The values leave out spin–orbit coupling.", "The remaining notes are on the crystal's structure and ground state.", "r²SCAN leaves the 4f electron of trivalent Ce at the Fermi level, which can make an insulator a metal. A partly filled 4f shell has several states in r²SCAN, and a calculation can end in one that is up to 0.1 eV per atom above the lowest.", "r²SCAN can give a metal moments that are too large, or that the real one lacks, and can choose the wrong order."], "caution": "Some of these results are doubtful; see the notes after them.", "structure": {"cell": {"a": 4.561, "c": 16.997}, "sites": [["Ce", "2a", 0, 0, 0], ["Ce", "2b", 0, 0, 0.25], ["Zn", "4f", "1/3", "2/3", 0.1582], ["Sn", "4f", "1/3", "2/3", 0.6173]], "relaxed_in": "r²SCAN", "starting_structure": "a calculated one from the Materials Project"}, "values": {"is_altermagnet": false, "largest_spin_moment_within_a_sphere_μB": 1.09, "best_other_order_less_best_altermagnet_meV_per_magnetic_atom": -1.8}, "ground_state": {"method": "r²SCAN", "program": "dft", "energy_above_hull_meV_per_atom": 0, "magnetic_order": "antiferromagnetic", "kind_of_order_is_decided_in_this_method": false}, "notes_on_the_results": {"notes": ["In the calculated order, spins are opposed in half of the Ce1–Ce2 pairs at 4.25 Å and in 2/3 of the Ce1–Ce1 pairs at 4.56 Å. An element's sites are numbered as they come in the structure. The real crystal's pattern can be another.", "It isn't an altermagnet, since a translation takes one spin's atoms to the other's, which makes the two spins' bands the same at every k-point. Of the orders that were searched, the best altermagnet lies within 4 meV per Ce of it, which is too close to rank.", "The remaining notes are on the crystal's structure and ground state.", "The magnetic order is undecided, since the lowest states are too close to rank with confidence.", "In its magnetic order, a distortion shifts atoms by up to 0.01 Å, which is averaged out in the structure that is given."]}}